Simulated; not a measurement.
{"formula": "CoNi5Cu2", "space_group": "I4/mmm", "property": "magnetocrystalline anisotropy and orbital moments", "method": {"name": "r²SCAN with spin–orbit coupling, in the projected form, by second variation, summed by tetrahedra, without the spins' canting", "program": "dft", "known_error": "On 20 ferromagnetic metals in our tests, given their measured structures and orders, it had the measured easy direction for 16 and the anisotropy constant within a factor of two for 10, but another order can reverse its sign. r²SCAN has no unique form for spins that can tilt. On 60 random magnets with small cells, in the DFT code but with smearing, older PAW data and coarser k-meshes, the spin–orbit part in its multicollinear form, which we trust less, differed from the projected form's by a median of 21%, and had the other sign for 6."}, "notes": ["These values belong to the calculated collinear order, which may well not be the real one, and another order would have others.", "The anisotropy is for 0 K, and includes the dipolar energy. We haven't tested the orbital moments against measurements.", "The remaining notes are on the crystal's structure and ground state.", "r²SCAN puts the magnetic metals Cr, Fe and Co too low in energy beside many of their compounds, so one that has been made can seem unstable, most of all where that element is among its competing phases.", "r²SCAN can give a metal moments that are too large, or that the real one lacks, and can choose the wrong order."], "caution": "Some of these results are doubtful; see the notes after them.", "structure": {"cell": {"a": 3.539, "c": 13.783}, "sites": [["Co", "2a", 0, 0, 0], ["Ni", "2b", 0, 0, 0.5], ["Ni", "8g", 0, 0.5, 0.1206], ["Cu", "4e", 0, 0, 0.2502]], "relaxed_in": "r²SCAN", "starting_structure": "a calculated one from the Alexandria database"}, "values": {"anisotropy_constant_MJ_per_m3": -0.55, "anisotropy_energy_meV_per_magnetic_atom": -0.05, "easy_plane_at_right_angles_to": "c", "direction_is_clear_of_the_k_point_error": true, "orbital_moments_μB": {"spins along c": {"Co": 0.097, "Ni1": 0.041, "Ni2": 0.046}, "spins along a": {"Co": 0.083, "Ni1": 0.045, "Ni2": 0.053}}}, "ground_state": {"method": "r²SCAN", "program": "dft", "energy_above_hull_meV_per_atom": 35, "magnetic_order": "antiferromagnetic", "kind_of_order_is_decided_in_this_method": false}, "notes_on_the_results": {"notes": ["In the calculated order, spins are parallel out to 3.54 Å, and opposed in all of the Ni2–Ni2 pairs at 3.57 Å and in none at 4.16 Å. An element's sites are numbered as they come in the structure. The real crystal's pattern can be another.", "Spin–orbit coupling is added to the collinear state by second variation. In r²SCAN the spin moments within atomic spheres are Co ±2.12, Ni1 ±0.84, Ni2 ±0.72 μB. The magnetic atoms are taken to be those of Co, Ni1 and Ni2.", "The spins lie in the plane at right angles to c. Along c they cost 0.050 meV per magnetic atom more, so K = −0.55 MJ/m³, to within about 0.06 from the k-points and how they are summed.", "In meV per magnetic atom, the energy along a less that along c is made of −0.0341 from spin–orbit coupling in second variation with smearing, +0.0106 from removing the smearing and −0.0262 from the dipolar fields between the atoms (without a sample's shape). Half the change in each element's spin–orbit energy is Co +0.0474, Ni −0.0887, Cu +0.0066. That splits what two elements cause together equally between them, and would add up to the first part if second order were exact.", "Orbital moments are means over a site's atoms, projected on orthogonalised (Löwdin) atomic orbitals, in second variation, and positive where parallel to the atom's spin.", "The elements' parts nearly cancel, so second variation may be far off a self-consistent result.", "The dipolar part is summed over the spin density of the run without spin–orbit coupling. It leaves out each atom's field on itself, taking an atom to be all the points that lie nearest to it. With touching spheres as the atoms, it would be −0.0261 meV per magnetic atom, in place of −0.0262.", "In its projected form, r²SCAN sees the spin density only along the direction that is being tested, so a tilt of the spins away from that direction has no exchange field. Symmetry lets the spins cant when they lie along some of these directions. The projected form leaves out the energy of that canting, which can exceed the whole anisotropy, and reverse its sign.", "The finest k-mesh has 2,904 points. The directions' energies are summed on it by tetrahedra, which have no smearing but converge more slowly with the k-mesh. The density, the spin and orbital moments and the elements' shares have a Gaussian smearing of 0.1 eV. The PAW data and the cutoff, of 561 eV, are the defaults of the DFT code.", "The remaining notes are on the crystal's structure and ground state.", "The magnetic order is undecided, since the lowest states are too close to rank with confidence."]}, "run_times": {"this_property": ["r²SCAN single point (16 atoms, 363 k-points, spin-polarised): 52 s on 8 vCPUs (Intel Xeon).", "NumPy and SciPy, dipolar sum over the spin density: 8 s on 8 vCPUs (Intel Xeon).", "r²SCAN single point with force-theorem magnetic anisotropy, continued from the converged state (16 atoms, 363 k-points, 2,904-point k-mesh for the non-self-consistent bands, spin-polarised): 12 min on 8 vCPUs (Intel Xeon).", "Together these used 1.8 vCPU-hours."]}}